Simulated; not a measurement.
{"formula": "CoAuF6", "space_group": "P-1", "property": "electronic permittivity and Born charges", "method": {"name": "HSE06 perturbation theory, with the ions held, on the structure from r²SCAN+U+rVV10 (U = 2.3 eV on Co), in its magnetic order", "program": "dft", "known_error": "In our tests of HSE06 on 15 magnetic insulators, beside four in which it gave no value or didn't finish, the electronic permittivity was typically 6% from the measured one, and no crystal's mean error was much over 10%, except in two compounds of Eu, whose values were 20 and 51% too high, but no tested crystal was made of layers or chains."}, "notes": ["The indices and the reflectance, at normal incidence, hold well below the gap and above the vibrations, and the polarisability is by Clausius and Mossotti's relation. A single permittivity is a mean over directions, and the single index and the reflectance follow from the mean electronic permittivity. The principal indices are listed lowest first, and the birefringence is their spread.", "Tensors have x along a and y in the plane of a and b, and a Born tensor is that of the atom at its site's listed position, with a row for each direction of the field. An element's sites are numbered in the structure's order.", "The structure's stability wasn't tested in HSE06.", "The values leave out spin–orbit coupling.", "The remaining notes are on the crystal's structure and ground state.", "In our tests on five chlorides and bromides, the gap in r²SCAN with a U was up to 1.5 eV too narrow. We have tested no fluoride, whose gap may be several eV too narrow.", "r²SCAN+U+rVV10 can choose the wrong magnetic order, or give one to a crystal that really has none."], "values": {"electronic_permittivity": 2.92, "refractive_index": 1.71, "principal_refractive_indices": [1.581, 1.733, 1.801], "birefringence": 0.22, "reflectance_below_the_gap": 0.068, "electronic_polarisability_Å3_per_formula_unit": 9.7, "electronic_permittivity_tensor": [[2.94, 0.29, 0.17], [0.29, 2.73, -0.03], [0.17, -0.03, 3.08]], "born_charges_e": [{"site": "Co", "mean": 3.53, "tensor": [[3.53, -0.34, 0.28], [0.8, 3.24, 0.14], [0.07, 0.18, 3.82]]}, {"site": "Au", "mean": 2.7, "tensor": [[2.88, 0.86, 0.26], [0.24, 2.19, -0.42], [0.4, -0.51, 3.02]]}, {"site": "F1", "mean": -0.98, "tensor": [[-1.25, 0.28, -0.81], [0.2, -0.56, 0.22], [-0.8, 0.27, -1.12]]}, {"site": "F2", "mean": -0.99, "tensor": [[-1.09, -0.38, 0.75], [-0.45, -0.71, 0.5], [0.76, 0.48, -1.15]]}, {"site": "F3", "mean": -1.15, "tensor": [[-0.86, -0.16, -0.21], [-0.27, -1.44, -0.57], [-0.19, -0.58, -1.15]]}]}, "structure": {"cell": {"a": 4.855, "b": 5.247, "c": 5.343, "alpha": 111.47, "beta": 91.17, "gamma": 121.39}, "sites": [["Co", "1a", 0, 0, 0], ["Au", "1f", 0.5, 0, 0.5], ["F", "2i", 0.081, 0.8152, 0.2465], ["F", "2i", 0.2455, 0.8499, 0.7507], ["F", "2i", 0.3731, 0.3923, 0.2036]], "relaxed_in": "r²SCAN+U+rVV10 (U = 2.3 eV on Co)", "starting_structure": "a calculated one from the Alexandria database"}, "ground_state": {"method": "r²SCAN+U+rVV10", "program": "dft", "energy_above_hull_meV_per_atom": 14, "magnetic_order": "antiferromagnetic"}, "notes_on_the_results": {"notes": ["Light that passes straight through the layers has indices of 1.702 and 1.741, which differ by 0.038."]}, "run_times": {"this_property": ["HSE06 single point (16 atoms, 24 k-points, spin-polarised): 2.9 min on 16 vCPUs (Intel Xeon).", "HSE06 DFPT permittivity and Born charges with their ground state (16 atoms, 24 k-points, further k-points of its own for the field's response, spin-polarised): 7.2 min on 32 vCPUs (Intel Xeon).", "Together these used 4.6 vCPU-hours."]}}